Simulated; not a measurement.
{"formula": "KCu2Mg2V3O12", "space_group": "C2/c", "property": "electric field gradients and quadrupole couplings", "method": {"name": "r²SCAN+U (U = 3 eV on Cu and 1 eV on V)", "program": "dft", "known_error": "In our tests on 74 crystals, none a known magnet or with a U, 83 quadrupole couplings lay typically 10% from the measured ones, but small ones can be far off, and in four salts with nearly degenerate d orbitals Fe's Mössbauer splittings were mostly 1.6 to 3 times too large."}, "notes": ["The gradients are for atoms at rest. Vzz is the tensor's principal value of largest size. A coupling is the size of eQVzz/h, for the isotope's tabulated quadrupole moment Q (Stone, IAEA, INDC(NDS)-0833, 2021). A site's number counts its element's sites in the structure's order.", "The gradients are those of the magnetic state, whose order, uneven filling of the orbitals or slight distortion can give a site a gradient or an asymmetry that the structure's symmetry forbids. Where it makes a site's atoms differ, the largest is given. An NQR line leaves out the hyperfine field of that order, which would split it.", "The remaining notes are on the crystal's structure and ground state.", "In our tests on ten oxides and oxychlorides of divalent Cu, the gap in r²SCAN with a U missed measured ones by 0.4 eV on average, and was from 1.0 too narrow to 0.4 too wide.", "r²SCAN+U can choose the wrong magnetic order, or give one to a crystal that really has none."], "caution": "Some of these results are doubtful; see the notes after them.", "structure": {"cell": {"a": 12.093, "b": 12.616, "c": 6.967, "beta": 112.5}, "sites": [["K", "4e", 0, 0.0073, 0.25], ["Cu", "4e", 0, 0.4953, 0.25], ["Cu", "4e", 0, 0.7326, 0.25], ["Mg", "8f", 0.2134, 0.16, 0.6225], ["V", "4e", 0, 0.2846, 0.25], ["V", "8f", 0.2343, 0.1202, 0.1187], ["O", "8f", 0.0381, 0.2086, 0.4672], ["O", "8f", 0.1088, 0.3792, 0.2671], ["O", "8f", 0.1121, 0.3894, 0.8272], ["O", "8f", 0.1544, 0.1747, 0.8751], ["O", "8f", 0.1798, 0.002, 0.612], ["O", "8f", 0.2173, 0.1867, 0.3192]], "relaxed_in": "r²SCAN+U (U = 3 eV on Cu and 1 eV on V)", "starting_structure": "a measured one from the Crystallography Open Database"}, "values": {"sites": {"K": {"Vzz_1e21_V_per_m2": -2.16, "asymmetry": 0.21, "isotope": "39K", "quadrupole_coupling_size_MHz": 3.14, "highest_NQR_line_MHz": 1.58}, "Cu1": {"Vzz_1e21_V_per_m2": -8.86, "asymmetry": 0.21, "Vzz_axis": "at 83° to its shortest bond (to O)", "isotope": "63Cu", "quadrupole_coupling_size_MHz": 47.1, "highest_NQR_line_MHz": 23.7}, "Cu2": {"Vzz_1e21_V_per_m2": -23.2, "asymmetry": 0.08, "Vzz_axis": "along c", "isotope": "63Cu", "quadrupole_coupling_size_MHz": 124, "highest_NQR_line_MHz": 61.8}, "Mg": {"Vzz_1e21_V_per_m2": 1.2, "asymmetry": 0.26, "isotope": "25Mg", "quadrupole_coupling_size_MHz": 5.76, "highest_NQR_line_MHz": 1.71}, "V1": {"Vzz_1e21_V_per_m2": 6.98, "asymmetry": 0.27, "isotope": "51V", "quadrupole_coupling_size_MHz": 8.78, "highest_NQR_line_MHz": 1.87}, "V2": {"Vzz_1e21_V_per_m2": -3.24, "asymmetry": 0.21, "isotope": "51V", "quadrupole_coupling_size_MHz": 4.07, "highest_NQR_line_MHz": 0.869}, "O1": {"Vzz_1e21_V_per_m2": 2.06, "asymmetry": 0.74, "isotope": "17O", "quadrupole_coupling_size_MHz": 1.28, "highest_NQR_line_MHz": 0.353}, "O2": {"Vzz_1e21_V_per_m2": -3.94, "asymmetry": 0.93, "isotope": "17O", "quadrupole_coupling_size_MHz": 2.44, "highest_NQR_line_MHz": 0.653}, "O3": {"Vzz_1e21_V_per_m2": -5.06, "asymmetry": 0.13, "isotope": "17O", "quadrupole_coupling_size_MHz": 3.13, "highest_NQR_line_MHz": 0.936}, "O4": {"Vzz_1e21_V_per_m2": 4.15, "asymmetry": 0.98, "isotope": "17O", "quadrupole_coupling_size_MHz": 2.57, "highest_NQR_line_MHz": 0.682}, "O5": {"Vzz_1e21_V_per_m2": 2.24, "asymmetry": 0.76, "isotope": "17O", "quadrupole_coupling_size_MHz": 1.39, "highest_NQR_line_MHz": 0.382}, "O6": {"Vzz_1e21_V_per_m2": 2.41, "asymmetry": 0.19, "isotope": "17O", "quadrupole_coupling_size_MHz": 1.49, "highest_NQR_line_MHz": 0.445}}}, "ground_state": {"method": "r²SCAN+U", "program": "dft", "energy_above_hull_meV_per_atom": 13, "magnetic_order": "antiferromagnetic"}, "notes_on_the_results": {"notes": ["By Löwdin's projections, Cu1's d orbitals hold 9.28 electrons, and dxy + dx²−y² − (dxz + dyz)/2 − dz² is −0.61, with z along the axis of Vzz; Cu2's d orbitals hold 9.22 electrons, and dxy + dx²−y² − (dxz + dyz)/2 − dz² is −0.70, with z along the axis of Vzz. These counts move charge from anions to cations, so they compare only between sites with like neighbours, and to about 0.03 electron. A positive imbalance makes Vzz more positive, but uneven p orbitals, which aren't counted, often outweigh it.", "Where the asymmetry is near 1, Vzz's sign and axis say little.", "The remaining notes are on the crystal's structure and ground state.", "The electrons with a U may settle in several states, and this is the lowest that a search found in this cell."]}, "run_times": {"this_property": ["r²SCAN+U single point with electric field gradients (40 atoms, 72 k-points, spin-polarised): 2.4 min on 16 vCPUs (AMD EPYC).", "r²SCAN+U single point (40 atoms, 72 k-points, spin-polarised): 2.3 min on 16 vCPUs (AMD EPYC).", "Together these used 74 vCPU-minutes."]}}